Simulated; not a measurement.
{"film": "amorphous GeSe₂", "guest": "Sr", "charge": "0", "method": "Plane-wave PAW DFT in our DFT code, at Γ, in fixed periodic cells with one added atom of the guest. Many starts were proposed by a learned potential, and r²SCAN found every structure here, with a cutoff of 330 eV, coarse grids and a held total spin. Energies are single points at those structures, with a free spin and the program's search for lower electronic states, in r²SCAN, r²SCAN+rVV10 and PBEsol at 570 eV, and in HSE06 and DD-PBE0 at 510 eV. (The cutoffs are smooth, and the program's warnings quote their upper ends, 10% higher.) Another method may prefer another site, spin or path than r²SCAN's. DD-PBE0 is PBE0 with 1/ε∞ of exact exchange, here 0.18. A full shell with a wide gap was tested for a magnetic state only in r²SCAN. There is no spin–orbit coupling, and no thermal or zero-point term. A cell's highest filled and lowest empty Kohn–Sham levels are given where they lie at the guest, shifted for its images, which can put them outside the gap.", "cells": "The film is modelled by 6 periodic cells, with no surface, which were chosen from 10 for a low energy and a wide gap. First a learned NEP potential quenched them from the melt at a median rate of about 0.5 K/ps under 0.3 GPa, and the learned PET-MAD-S 1.6 annealed those. r²SCAN, in an earlier build of our DFT code, then aged each by keeping whichever of over 100 local disturbances lowered it, and r²SCAN+rVV10 relaxed it to zero stress. This record uses 3 of them. ", "check_against_measurements": "This film and charge haven't been checked. In the method's main check, which it missed, singly charged ions' barriers in SiO₂ and As₂Se₃ were about a quarter too low. Six looser comparisons were from 56% too low to 31% too high, and four disputed or doubtful measurements were missed by factors of 2 to 9.", "known_errors": "Cells' barriers scatter by a median 21% of their mean. A missed chain leaves a barrier too high, and a missed site too low. Searched twice as hard from another seed, 11 barriers under 2.8 eV moved by a mean of 7% (37% at worst). Higher ones are usually too high: 11 moved by a mean of 12% (39% at worst), mostly downwards. The RPA, at r²SCAN's structures, differed from 113 full shells' barriers by a mean of 4%, and VASP's r²SCAN from 14 barriers by 1%. In cells four times as large, 9 barriers at charge +1 moved by a mean of 1.4%, and 3 other saddles weren't found again. Real films have rarer and deeper traps, and other defects, than a few small cells do.", "film_alone": {"atoms_in_a_cell": {"Ge": 34, "Se": 68}, "density_g_per_cm3": 4.15, "r²SCAN_permittivity_at_Γ_as_a_median_of_three_cells": {"static": 7.86, "optical": 5.7}, "flaws_summed_over_these_cells": {"Ge with 2 bonds": 5, "Ge with 3 bonds": 3, "Se with 3 bonds": 4, "Se with 1 bonds": 1}}, "definitions": "A cell's barrier is the highest top on the lowest chain of hops found that takes the guest from its lowest site to a site at least 10 Å away, and counts from the lowest site. The search, in r²SCAN, pulled the guest from the low sites in many directions, ran elastic bands between some of them, converged the saddles that mattered, and relaxed to both sides of each. The other methods were run only at the first site and r²SCAN's one or two highest tops, so they can miss their own highest. It's that atom's own barrier, with no field and no other defect. The charge is the whole cell's, and the barrier has no correction for its images. The film's strain energy is that of its atoms as they stand, with the guest taken away, over the untouched film. Its lasting change compares the last site with the first, each emptied and relaxed. Two of the film's atoms count as bonded up to 0.33 Å over their covalent radii's sum, unless both are Si, Ge, B or P and they share two or more N, O or C neighbours. A bond is listed as broken or made only if their distance also changes by over 0.5 Å, and a metal's contacts with metals, Si or Ge aren't listed.", "this_charge's_mean_energy_over_the_stablest_at_mid-gap_eV": {"r²SCAN": 0.0, "HSE06": 0.0}, "mean_barrier_eV": {"r²SCAN": 1.33, "r²SCAN+rVV10": 1.33, "PBEsol": 1.17, "HSE06": 1.37, "DD-PBE0": 1.34}, "methods_spread_percent_of_r²SCAN's": 15, "methods_agree_on_the_cells'_order": true, "rates": {"about": "log₁₀ of the rate a second of such a move, from each method's mean barrier, with an assumed prefactor of 10¹³ a second, no field, and the film and the charge unchanged. An error of 0.2 eV is 1.5 powers of ten at 400 °C.", "100 °C": {"r²SCAN": -5.0, "r²SCAN+rVV10": -5.0, "PBEsol": -2.8, "HSE06": -5.5, "DD-PBE0": -5.1, "r²SCAN's_slowest_and_fastest_cells": [-6.3, -3.6]}, "400 °C": {"r²SCAN": 3.0, "r²SCAN+rVV10": 3.0, "PBEsol": 4.2, "HSE06": 2.7, "DD-PBE0": 3.0, "r²SCAN's_slowest_and_fastest_cells": [2.3, 3.8]}}, "by_cell": {"cell 1": {"search": "303 pulls and 10 bands met 151 sites and 45 converged saddles, in 17,701 force calls, of which the last 2,953 gained little or nothing.", "barrier_eV": {"r²SCAN": 1.43, "r²SCAN+rVV10": 1.44, "PBEsol": 1.24, "HSE06": 1.46, "DD-PBE0": 1.43}, "r²SCAN": {"lowest_site": {"film's_bonds_changed": {"broken": {"Ge–Se": 2, "Se–Se": 1}, "made": {"Ge–Se": 1, "Se–Se": 1}}, "neighbours_Å": "Se 3.02, Se 3.02, Se 3.03, Se 3.13, Se 3.15, Se 3.26", "guest's_Bader_charge_e": 1.52, "cell's_moment_μB": 0, "film's_strain_energy_eV": 1.35, "atoms_within_3.6_Å_of_the_guest_xyz": "Se 1.26 2.13 1.72; Se 0.64 -2.94 0.22; Se 2.62 -0.15 -1.52; Se -0.56 -1.66 -2.60; Se -2.44 0.28 1.96; Se -2.28 1.98 -1.23"}, "highest_top": {"distance_from_the_lowest_site_Å": 4.2, "film's_bonds_changed_since_then": "none", "neighbours_Å": "Se 2.99, Se 3.02, Se 3.08, Se 3.09, Se 3.66", "guest's_Bader_charge_e": 1.57, "cell's_moment_μB": 0, "film's_strain_energy_eV": 1.62, "atoms_within_3.6_Å_of_the_guest_xyz": "Se 0.47 -2.85 -0.75; Se 1.91 1.80 1.49; Se -2.01 0.73 2.22; Se 0.45 1.72 -2.53"}, "hops": [{"top_eV": 1.43, "neighbours_at_the_top_Å": "Se 2.99, Se 3.02, Se 3.08, Se 3.09, Se 3.66", "next_site_eV": 1.08, "neighbours_there_Å": "Se 3.03, Se 3.12, Se 3.16, Se 3.21, Se 3.28, Ge 3.49, Se 3.60", "guest_moves_Å": 10.7, "film's_largest_move_Å": 0.6, "lesser_sites_passed": 5}], "film's_bonds_changed_at_the_end": "none", "lasting_change_in_the_film_eV": 0.0}}, "cell 2": {"search": "170 pulls and 7 bands met 75 sites and 13 converged saddles, in 8,353 force calls, of which the last 3,667 gained little or nothing.", "barrier_eV": {"r²SCAN": 1.23, "r²SCAN+rVV10": 1.23, "PBEsol": 1.12, "HSE06": 1.26, "DD-PBE0": 1.23}, "r²SCAN": {"lowest_site": {"film's_bonds_changed": {"broken": {"Se–Se": 1}}, "neighbours_Å": "Se 2.98, Se 3.12, Se 3.19, Se 3.34, Se 3.42, Se 3.46, Se 3.52, Se 3.64", "guest's_Bader_charge_e": 1.55, "cell's_moment_μB": 0, "film's_strain_energy_eV": 1.63, "atoms_within_3.6_Å_of_the_guest_xyz": "Se 2.24 -0.21 1.95; Se -1.38 -1.60 2.30; Se -0.73 -1.72 -2.58; Se -3.17 1.00 0.35; Se 1.15 -3.21 -0.25; Se 0.33 3.40 0.57; Se 2.54 1.41 -1.99"}, "highest_top": {"distance_from_the_lowest_site_Å": 6.9, "film's_bonds_changed_since_then": "none", "neighbours_Å": "Se 3.01, Se 3.01, Se 3.23, Se 3.29, Se 3.48", "guest's_Bader_charge_e": 1.59, "cell's_moment_μB": 0, "film's_strain_energy_eV": 2.01, "atoms_within_3.6_Å_of_the_guest_xyz": "Se -1.72 2.33 0.80; Se 1.65 -1.44 -2.07; Se 1.05 -1.75 2.51; Se 0.41 1.84 -2.69; Se 1.29 1.96 2.57"}, "hops": [{"top_eV": 1.02, "neighbours_at_the_top_Å": "Se 2.96, Se 3.04, Ge 3.07, Se 3.07, Se 3.08, Se 3.15", "next_site_eV": 0.87, "neighbours_there_Å": "Se 2.99, Se 3.06, Se 3.08, Se 3.21, Ge 3.21, Se 3.36, Se 3.66", "guest_moves_Å": 6.0, "film's_largest_move_Å": 0.7, "lesser_sites_passed": 2}, {"top_eV": 1.23, "neighbours_at_the_top_Å": "Se 3.01, Se 3.01, Se 3.23, Se 3.29, Se 3.48", "next_site_eV": 0.34, "neighbours_there_Å": "Se 3.11, Se 3.23, Se 3.23, Se 3.24, Se 3.25, Se 3.48, Se 3.49", "guest_moves_Å": 3.6, "film's_largest_move_Å": 0.5}, {"top_eV": 1.07, "top_is": "a site with next to no barrier beside it", "neighbours_at_the_top_Å": "Se 2.95, Se 3.12, Se 3.14, Se 3.21, Se 3.26, Se 3.58", "next_site_eV": 1.07, "neighbours_there_Å": "Se 2.95, Se 3.12, Se 3.14, Se 3.21, Se 3.26, Se 3.58", "guest_moves_Å": 2.9, "film's_largest_move_Å": 0.5}], "film's_bonds_changed_at_the_end": "none", "lasting_change_in_the_film_eV": 0.0}}, "cell 3": {"search": "172 pulls and 9 bands met 95 sites and 13 converged saddles, in 8,156 force calls, of which the last 3,895 gained little or nothing.", "barrier_eV": {"r²SCAN": 1.32, "r²SCAN+rVV10": 1.32, "PBEsol": 1.14, "HSE06": 1.39, "DD-PBE0": 1.35}, "r²SCAN": {"lowest_site": {"film's_bonds_changed": {"broken": {"Ge–Se": 2}, "made": {"Ge–Se": 1}}, "neighbours_Å": "Se 3.10, Se 3.15, Se 3.16, Se 3.17, Se 3.19, Se 3.33", "guest's_Bader_charge_e": 1.56, "cell's_moment_μB": 0, "film's_strain_energy_eV": 2.05, "atoms_within_3.6_Å_of_the_guest_xyz": "Se -0.66 -2.63 1.50; Se 1.55 -1.37 -2.37; Se -3.09 -0.65 0.11; Se -1.19 2.20 -1.95; Se 3.16 0.47 0.15; Se 0.65 3.20 0.68"}, "highest_top": {"distance_from_the_lowest_site_Å": 8.9, "film's_bonds_changed_since_then": "none", "neighbours_Å": "Se 3.04, Se 3.08, Se 3.09, Se 3.17, Se 3.23", "guest's_Bader_charge_e": 1.56, "cell's_moment_μB": 0, "film's_strain_energy_eV": 2.4, "atoms_within_3.6_Å_of_the_guest_xyz": "Se 0.75 -2.69 1.22; Se 1.56 0.16 -2.66; Se -0.68 2.99 0.39; Se -2.64 0.40 -1.71; Se -0.92 0.12 3.09"}, "hops": [{"top_eV": 1.01, "neighbours_at_the_top_Å": "Se 2.94, Se 2.98, Se 3.02, Se 3.05, Ge 3.50, Se 3.51", "next_site_eV": 0.74, "neighbours_there_Å": "Se 2.96, Se 3.06, Ge 3.10, Se 3.15, Se 3.16, Se 3.20", "guest_moves_Å": 4.6, "film's_largest_move_Å": 0.8, "lesser_sites_passed": 1}, {"top_eV": 1.04, "neighbours_at_the_top_Å": "Se 3.20, Se 3.22, Se 3.29, Ge 3.31, Se 3.41, Se 3.53", "next_site_eV": 0.91, "neighbours_there_Å": "Se 3.13, Se 3.19, Se 3.29, Ge 3.35, Se 3.37, Se 3.44, Se 3.44, Ge 3.55, Ge 3.61", "guest_moves_Å": 3.7, "film's_largest_move_Å": 0.6, "lesser_sites_passed": 2}, {"top_eV": 1.32, "neighbours_at_the_top_Å": "Se 3.04, Se 3.08, Se 3.09, Se 3.17, Se 3.23", "next_site_eV": 1.11, "neighbours_there_Å": "Se 3.11, Se 3.12, Se 3.19, Se 3.21, Se 3.30, Se 3.40, Se 3.41", "guest_moves_Å": 4.8, "film's_largest_move_Å": 0.8, "lesser_sites_passed": 2}], "film's_bonds_changed_at_the_end": "none", "lasting_change_in_the_film_eV": -0.08}}}, "doubts": ["Some of these results are doubtful; see the notes after them."], "notes_on_the_results": {"doubts": ["At the lowest site in cell 1, the guest binds to or undoes a flaw of the cell's own (Ge with 2 bonds, Se with 3 bonds), which may hold some of the charge, and may be rarer in a real film.", "At the lowest site in cell 2, the guest binds to or undoes a flaw of the cell's own (Ge with 2 bonds), which may hold some of the charge, and may be rarer in a real film.", "At the lowest site in cell 3, the guest binds to or undoes a flaw of the cell's own (Se with 3 bonds), which may hold some of the charge, and may be rarer in a real film."]}, "run_times": ["further relaxations at one charge, in r²SCAN at the searches' cutoff, in our DFT code, 3 runs (103 atoms): 118 to 146 s each on one H100.", "a stretch of the search for hops, in r²SCAN at the searches' cutoff, in our DFT code, 3 runs (103 atoms): 1,060 to 2,157 s each on one H100.", "single points in r²SCAN, with the search for lower states, in our DFT code, 8 runs (102 to 103 atoms): 446 to 3,881 s each on 8 vCPUs (AMD EPYC 9755).", "single points in r²SCAN, then r²SCAN+rVV10, then PBEsol, with the search for lower states, in our DFT code, 7 runs (103 atoms): 502 to 594 s each on 8 vCPUs (AMD EPYC 9755).", "single points in HSE06, then DD-PBE0, with the search for lower states, in our DFT code, 7 runs (103 atoms): 47 to 55 s each on one H100.", "relaxations of the film with the guest taken out, in r²SCAN at the searches' cutoff, in our DFT code, 3 runs (102 atoms): 1,016 to 2,741 s each on 4 vCPUs (AMD EPYC 9755).", "bands that could complete a lower chain, in r²SCAN at the searches' cutoff, in our DFT code (103 atoms): 19 s on one H100."]}